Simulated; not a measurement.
{"material": "amorphous In₈₄Si₁₆ oxide", "family": "amorphous oxide semiconductors", "design": {"base": "In", "second": "Si", "second_percent": 16, "third": null, "third_percent": 0, "fourth": null, "fourth_percent": 0}, "nominal_atomic_percent": {"In": 32.56, "O": 61.24, "Si": 6.2}, "method": "One cell of this glass, which learned potentials quenched from the melt and DFT then relaxed. One cell's values scatter about the glass's. Springs kept the hot anions from pairing. So fast a quench leaves more disorder than a real glass has, and the composition may really crystallise or unmix. VASP then calculated the cells in r²SCAN+rVV10 at one k-point, without spin. A cell counts as relaxed if no force is over 0.15 eV/Å. A learned potential proposes how the ions follow a strain or a field, and directions in which it slides are pinned. That can leave one cell's modulus a fifth too high. The moduli are Voigt's averages, an upper bound. Neighbours are counted within 1.32 times the cation's usual distance to its three nearest anions, and their means are over the cations. The mean bond length averages each kind of bond's median. The formation energy is from the elements' crystals and molecules, whose runs had their own cutoff and k-meshes, with no correction. The electrons' responses are plain r²SCAN's. ε∞ is from our DFT code, by perturbation theory on a 3×3×3 mesh, with the cells as VASP had relaxed them. The ions' part of κ is VASP's, with Born charges from a finite field at one k-point. The spectrum is VASP's, of independent electrons on a 3×3×3 mesh, with the empty bands raised by HSE06's shift. Tauc's line is fitted where α is 30,000 to 200,000 per cm, and no gap is given where it ends well below the cells' lowest transitions. The index is at 633 nm, from our DFT code's ε∞, with that spectrum's dispersion.", "check_against_measurements": {"summary": "Against measurements on dense films and bulk glasses of oxides and oxynitrides, this method's mean error, and its root-mean-square error in a change, were: density 1% low and 5% (45 cases); Young's modulus 18% low and 21% (29 cases); index 1% high and 3% (34 cases); dielectric constant κ 3% low and 37% (76 cases); Tauc gap 13% low and 23% (31 cases, and 1 with no value). Over amorphous materials of all sorts, they were 1% high and 2% for 50 bond lengths, and 1% high and 13% for 53 coordination numbers. No formation energy or thermal conductivity was compared. Those cases had ε∞ from VASP's finite field at one k-point, so the index and κ with our DFT code's ε∞ haven't been compared with measurements.", "properties": {"density": {"bar": "met", "least_change_taken_as_resolved": "12%"}, "Young's modulus": {"bar": "missed, with an error in a change of 21% (23% among films), against a bar of 11% and 64% for predicting no change", "least_change_taken_as_resolved": "26%"}, "refractive index": {"bar": "missed, with an error in a change of 4.1% among films, against a bar of 3.5% and 19% for predicting no change", "least_change_taken_as_resolved": "7%"}, "dielectric constant κ": {"bar": "missed, with an error in a change of 37% (45% among films), against a bar of 15% and 90% for predicting no change", "least_change_taken_as_resolved": "57%"}, "mean bond length": {"bar": "missed, with an error in a change of 2.7% among films, against a bar of 2% and 22% for predicting no change", "least_change_taken_as_resolved": "4%"}, "mean coordination number": {"bar": "missed, with an error in a change of 13% (15% among films), against a bar of 10% and 69% for predicting no change", "least_change_taken_as_resolved": "17%"}}}, "atoms_in_the_cell": {"In": 32, "O": 60, "Si": 6}, "density_g_per_cm3": 5.99, "youngs_modulus_gpa": 98.264, "mean_coordination": 5.289, "mean_bond_length_angstrom": 2.087, "formation_energy_ev_per_atom": -1.991, "static_dielectric_constant": 12.859, "refractive_index": 2.021, "bulk_modulus_gpa": 89.808, "shear_modulus_gpa": 37.288, "electronic_dielectric_constant": 3.901, "hse06_gap_between_levels_at_gamma_ev": 2.649, "failures": [], "structure_from_the_learned_potential": {"cubic_cell_side_angstrom": 11.037, "positions_angstrom": {"In": [[8.427, 10.327, 8.732], [3.563, 10.474, 6.814], [5.423, 3.949, 1.717], [0.503, 0.64, 5.797], [7.363, 7.608, 10.54], [7.33, 6.722, 2.909], [2.828, 9.174, 0.969], [9.486, 5.171, 0.087], [3.133, 1.242, 3.237], [9.899, 2.084, 9.505], [0.044, 9.099, 3.432], [0.335, 0.918, 1.875], [4.253, 6.416, 7.125], [4.861, 9.315, 9.389], [7.767, 5.216, 7.767], [6.074, 0.739, 4.637], [6.308, 8.597, 6.544], [6.067, 4.174, 5.09], [8.089, 2.067, 6.961], [3.952, 0.94, 0.071], [10.746, 3.988, 6.572], [1.366, 6.37, 1.006], [3.018, 3.105, 5.881], [3.786, 6.486, 3.891], [10.674, 9.464, 0.015], [10.266, 7.289, 8.43], [7.998, 10.122, 1.937], [1.486, 0.264, 9.207], [0.929, 4.199, 3.06], [8.959, 3.381, 4.009], [1.576, 5.269, 8.957], [9.57, 6.692, 4.965]], "O": [[2.301, 4.652, 10.94], [5.524, 8.057, 4.518], [10.144, 9.236, 8.919], [8.063, 1.252, 8.951], [1.646, 4.147, 7.204], [6.45, 8.66, 2.199], [8.784, 3.16, 0.025], [1.874, 2.772, 4.171], [0.899, 8.357, 1.615], [5.51, 5.404, 3.231], [10.878, 0.638, 10.771], [2.442, 2.06, 10.16], [10.001, 2.247, 5.617], [4.151, 4.883, 5.641], [3.137, 7.138, 0.163], [5.54, 10.603, 6.26], [9.273, 3.57, 8.008], [1.246, 2.773, 1.437], [9.145, 7.816, 3.3], [1.201, 0.134, 3.75], [7.901, 5.27, 4.475], [3.624, 5.779, 8.96], [7.737, 10.509, 4.079], [10.755, 5.279, 1.706], [7.602, 0.949, 1.141], [4.599, 2.261, 4.579], [9.634, 5.972, 6.908], [4.382, 2.207, 1.646], [8.492, 9.26, 0.035], [5.061, 5.012, 0.067], [6.866, 9.018, 8.703], [2.45, 0.206, 1.461], [10.101, 10.281, 1.987], [2.492, 1.164, 6.389], [4.704, 10.054, 0.262], [1.716, 9.534, 6.426], [2.364, 5.628, 2.737], [8.321, 8.518, 5.903], [3.647, 11.022, 8.904], [10.213, 10.178, 5.068], [7.834, 6.202, 0.976], [0.148, 6.362, 10.117], [7.384, 3.401, 2.23], [0.294, 3.556, 9.982], [0.061, 0.987, 7.93], [1.604, 9.522, 10.277], [4.332, 8.524, 7.536], [4.864, 10.601, 3.374], [6.318, 6.498, 6.926], [2.939, 7.243, 5.65], [3.791, 8.309, 2.682], [10.568, 4.733, 4.566], [9.647, 2.225, 2.39], [8.54, 6.254, 9.408], [6.624, 3.653, 7.086], [7.334, 2.39, 4.905], [5.38, 7.35, 10.083], [0.464, 7.688, 4.979], [8.253, 10.991, 6.622], [1.154, 7.097, 7.54]], "Si": [[8.649, 10.033, 5.366], [4.255, 6.213, 10.451], [5.173, 9.005, 3.208], [1.58, 3.203, 10.946], [8.316, 2.355, 1.377], [1.555, 7.929, 6.182]]}}, "structure_relaxed_by_dft": {"cubic_cell_side_angstrom": 11.001, "positions_angstrom": {"In": [[8.405, 10.302, 8.742], [3.569, 10.453, 6.791], [5.42, 3.934, 1.698], [0.511, 0.673, 5.765], [7.319, 7.563, 10.538], [7.28, 6.696, 2.914], [2.84, 9.137, 0.95], [9.443, 5.137, 0.082], [3.137, 1.234, 3.207], [9.863, 2.083, 9.466], [0.099, 9.104, 3.429], [0.351, 0.912, 1.839], [4.233, 6.413, 7.095], [4.857, 9.285, 9.366], [7.718, 5.191, 7.75], [6.063, 0.743, 4.601], [6.308, 8.575, 6.525], [6.036, 4.163, 5.087], [8.03, 2.052, 6.951], [3.944, 0.942, 0.04], [10.696, 3.983, 6.557], [1.351, 6.344, 1.009], [3.005, 3.102, 5.876], [3.757, 6.452, 3.881], [10.672, 9.407, 0.0], [10.185, 7.287, 8.396], [8.015, 10.03, 1.955], [1.485, 0.266, 9.148], [0.904, 4.159, 3.057], [8.926, 3.376, 3.998], [1.548, 5.301, 8.919], [9.528, 6.684, 4.944]], "O": [[2.299, 4.658, 10.894], [5.543, 8.033, 4.494], [10.144, 9.24, 8.865], [8.009, 1.258, 8.94], [1.632, 4.146, 7.184], [6.414, 8.618, 2.154], [8.739, 3.129, 0.025], [1.842, 2.734, 4.184], [0.916, 8.328, 1.611], [5.481, 5.382, 3.213], [10.844, 0.625, 10.713], [2.422, 2.063, 10.102], [9.959, 2.244, 5.594], [4.12, 4.878, 5.62], [3.146, 7.097, 0.177], [5.536, 10.58, 6.226], [9.213, 3.562, 7.985], [1.262, 2.767, 1.425], [9.078, 7.832, 3.281], [1.24, 0.113, 3.737], [7.866, 5.255, 4.481], [3.601, 5.747, 8.913], [7.714, 10.453, 4.077], [10.706, 5.235, 1.701], [7.595, 0.898, 1.163], [4.575, 2.262, 4.561], [9.587, 5.952, 6.888], [4.376, 2.193, 1.631], [8.5, 9.188, 0.036], [5.074, 4.956, 0.02], [6.857, 8.982, 8.676], [2.446, 0.205, 1.423], [10.101, 10.242, 1.977], [2.486, 1.177, 6.419], [4.712, 10.021, 0.272], [1.707, 9.531, 6.424], [2.343, 5.581, 2.735], [8.339, 8.479, 5.92], [3.67, 0.013, 8.879], [10.195, 10.172, 5.051], [7.783, 6.14, 0.992], [0.122, 6.387, 10.1], [7.363, 3.359, 2.246], [0.269, 3.58, 9.956], [0.048, 1.014, 7.891], [1.636, 9.482, 10.21], [4.322, 8.511, 7.509], [4.842, 10.571, 3.355], [6.295, 6.472, 6.884], [2.92, 7.248, 5.624], [3.76, 8.28, 2.694], [10.53, 4.74, 4.554], [9.638, 2.21, 2.385], [8.493, 6.231, 9.385], [6.55, 3.627, 7.093], [7.305, 2.383, 4.9], [5.361, 7.305, 10.015], [0.444, 7.683, 4.973], [8.224, 10.948, 6.623], [1.131, 7.093, 7.528]], "Si": [[8.638, 9.999, 5.367], [4.241, 6.165, 10.4], [5.155, 8.973, 3.185], [1.576, 3.209, 10.894], [8.295, 2.317, 1.381], [1.54, 7.927, 6.173]]}}, "run_times": ["r²SCAN response to a field in our DFT code, 4 runs (98 atoms): 25 to 30 s each on one H100."]}